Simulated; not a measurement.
{"formula": "Sr3Ta2O8", "space_group": "C2/c", "property": "surface energy and band edges", "of": {"face": "(1 1 -1)", "termination": "Sr (out of SrO), with O (out of SrO) at 0.20 Å and O at 0.57 Å beneath it as cut"}, "method": {"name": "r²SCAN on a slab, with HSE06 for the band edges that are marked so", "program": "dft", "known_error": "In our tests on ten faces, ionisation energies were on average 0.4 eV off in HSE06 and 0.8 in r²SCAN, and up to 1.1 and 1.7 too low (MgO), and seven faces' affinities 0.3 and 0.4 eV off on average, and up to 0.9 and 1.2; the surface energy is untested."}, "notes": ["The band edges are the crystal's own, and leave out the face's states in the gap.", "The cut isn't flat, but goes round some atoms.", "The cut breaks 12.2 Sr–O (2.50 to 2.55 Å) and 3.0 Ta–O (2.12 Å) bonds per nm², for the two new faces together.", "The slab is bare and stoichiometric. A learned potential (PET-OMat) chose its cut and starting positions, from which r²SCAN relaxed it, with its middle held. A reconstruction may have been missed.", "The values leave out spin–orbit coupling.", "The remaining notes are on the crystal's structure and ground state.", "In a wide-gap oxide of Ti, V, Nb, Ta, Mo or W, the gap in r²SCAN is typically 0 to 15% below the measured edge of absorption, by our tests."], "caution": "Some of these results are doubtful; see the notes after them.", "values": {"surface_energy_J_per_m2": 0.63, "ionisation_energy_eV": 4.93, "electron_affinity_eV": 0.47, "ionisation_energy_hse06_eV": 5.74, "electron_affinity_hse06_eV": 0.12, "gap_at_face_eV": 4.11, "empty_surface_states_below_conduction_bottom_eV": 0.35, "tensile_surface_stress_averaged_over_directions_N_per_m": 1.1, "outer_atoms_move_out_from_slab_middle_A": {"Sr": -0.2}}, "structure": {"cell": {"a": 9.884, "b": 9.082, "c": 9.61, "beta": 112.72}, "sites": [["Sr", "4e", 0, 0.2393, 0.25], ["Sr", "8f", 0.1845, 0.0534, 0.0027], ["Ta", "8f", 0.0668, 0.357, 0.6228], ["O", "8f", 0.0467, 0.4499, 0.4134], ["O", "8f", 0.0552, 0.1774, 0.5208], ["O", "8f", 0.1199, 0.2914, 0.8459], ["O", "8f", 0.2311, 0.0886, 0.297]], "relaxed_in": "r²SCAN", "starting_structure": "a calculated one from the Alexandria database", "slab": {"atoms": 78, "thickness_A": 18.1, "surface_cell": {"a": 6.71, "b": 10.03, "gamma": 77.5}}}, "ground_state": {"method": "r²SCAN", "program": "dft", "energy_above_hull_meV_per_atom": 68, "magnetic_order": "none"}, "notes_on_the_results": {"notes": ["The lowest of the face's empty states lies only 0.82 eV under the vacuum level, and so may reach well outside the face.", "The surface stress isn't converged with thickness: a thinner slab gives 0.8 N/m."]}, "run_times": {"this_property": ["The learned potential PET-OMat, first guess at the structure, which DFT may not use (26 atoms): 14 s on 4 vCPUs (AMD EPYC).", "The learned potential PET-OMat, screening and relaxations of candidate slabs, 4 runs: from 2.2 min (at most 128 atoms, 1 face) to 17 min (at most 128 atoms, 15 faces) on 16 vCPUs (AMD EPYC), summing to 32 min.", "r²SCAN relaxation in a fixed cell, 6 runs (cell with vacuum): from 30 s (52 atoms, 6 k-points, 7 steps) to 2.3 min (156 atoms, 4 k-points, 4 steps) on 16 vCPUs (AMD EPYC), summing to 5.8 min.", "r²SCAN single point, 10 runs: from 11 s (52 atoms, 4 k-points, cell with vacuum) to 2.2 min (156 atoms, 9 k-points, cell with vacuum) on 16 vCPUs (AMD EPYC), summing to 6.5 min.", "r²SCAN single point, 2 runs (26 atoms): 18 s (24 k-points) and 18 s (36 k-points) on 4 vCPUs (AMD EPYC).", "r²SCAN single point with band energies, 3 runs (cell with vacuum): from 56 s (78 atoms, 9 k-points, bands at 17 k-points) to 4.6 min (156 atoms, 9 k-points, bands at 12 k-points) on 16 vCPUs (AMD EPYC), summing to 6.6 min.", "r²SCAN single point with band energies, 2 runs (26 atoms, bands at 1 k-point): 11 s (12 k-points) and 13 s (18 k-points) on 4 vCPUs (AMD EPYC).", "HSE06 single point with band energies (26 atoms, 12 k-points, bands at 1 k-point): 21 s on 16 vCPUs (AMD EPYC).", "HSE06 single point, 3 runs (4 k-points, cell with vacuum): from 54 s (52 atoms) to 3.5 min (104 atoms) on 16 vCPUs (AMD EPYC), summing to 5.6 min.", "Together these used 15 vCPU-hours.", "These runs were for 3 cuts of its faces together."]}}